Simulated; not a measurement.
{"formula": "CH4LaNaO7P2", "space_group": "P2_1/c", "property": "spin–orbit splittings at the band edges", "method": {"name": "r²SCAN with spin–orbit coupling", "program": "dft", "known_error": "In our tests on 11 semiconductors with no atom heavier than tellurium, r²SCAN's split-off energies were typically 5% under the measured ones (in Carrier and Wei, arXiv:cond-mat/0403409), while its gaps are usually too narrow, and its spin splittings have had only one test against measurement (Sakano et al., arXiv:1205.3005)."}, "notes": ["The bands, and so the gap, were made self-consistent with spin–orbit coupling, with no atom moved.", "The crystal has an inversion, which with time reversal keeps every level twofold, so no band's spins are split.", "The remaining notes are on the crystal's structure and ground state.", "The gap in r²SCAN+rVV10 is typically 20 to 30% too narrow, by our tests."], "caution": "The crystal's structure or ground state is in some doubt; see the notes after the results.", "structure": {"cell": {"a": 6.828, "b": 14.884, "c": 6.758, "beta": 90.09}, "sites": [["Na", "4e", 0.1889, 0.0391, 0.1476], ["La", "4e", 0.322, 0.5993, 0.1077], ["H", "4e", 0.0486, 0.7267, 0.3742], ["H", "4e", 0.1137, 0.6535, 0.513], ["H", "4e", 0.1974, 0.2173, 0.8854], ["H", "4e", 0.3318, 0.2439, 0.6731], ["C", "4e", 0.2965, 0.1892, 0.7746], ["P", "4e", 0.1704, 0.1034, 0.6389], ["P", "4e", 0.4758, 0.6576, 0.608], ["O", "4e", 0.0091, 0.6477, 0.952], ["O", "4e", 0.0545, 0.661, 0.3834], ["O", "4e", 0.1224, 0.025, 0.7794], ["O", "4e", 0.3114, 0.066, 0.4796], ["O", "4e", 0.3647, 0.5932, 0.7431], ["O", "4e", 0.3657, 0.7459, 0.5784], ["O", "4e", 0.4796, 0.1131, 0.091]], "relaxed_in": "r²SCAN+rVV10", "starting_structure": "a measured one from the Crystallography Open Database"}, "values": {"r²SCAN_gap_without_the_coupling_eV": 5.53, "r²SCAN_gap_with_the_coupling_eV": 5.5, "valence_top_at": "Γ", "conduction_bottom_at": "Γ", "valence_spin_splitting_meV": 0, "valence_spin_splitting_coefficient_α_eV_Å": 0, "conduction_spin_splitting_meV": 0, "conduction_spin_splitting_coefficient_α_eV_Å": 0}, "ground_state": {"method": "r²SCAN+rVV10", "program": "dft", "energy_above_hull_meV_per_atom": 71, "magnetic_order": "none"}, "notes_on_the_results": {"notes": ["Without the coupling, neither edge is a threefold level that lies clear of the other bands, so no split-off energy is given.", "The remaining notes are on the crystal's structure and ground state.", "Started from a learned potential's guess instead, DFT relaxes the crystal into another form, with space group P2_1/c and 10.77 Å³ per atom, which is 3 meV per atom lower."]}, "run_times": {"this_property": ["r²SCAN single point, 2 runs (64 atoms): 18 s (16 k-points) and 31 s (60 k-points) on 16 vCPUs (AMD EPYC).", "r²SCAN single point with band energies, 2 runs (64 atoms, 16 k-points): 16 s (bands at 5 k-points) and 26 s (bands at 46 k-points) on 16 vCPUs (AMD EPYC).", "r²SCAN+SOC single point with band energies (64 atoms, 16 k-points, with a search for the band edges over many further k-points): 63 s on 16 vCPUs (AMD EPYC).", "Together these used 41 vCPU-minutes."]}}